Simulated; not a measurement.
{"formula": "CsHgRhF6", "space_group": "P312", "property": "band gap", "method": {"name": "HSE06, without phonons or spin–orbit coupling, but for the values that name the coupling", "program": "dft", "known_error": "In our tests on 13 compounds of Ru, Rh or Os without moments, to which it gave under 2.3 eV, HSE06's gap was always wider than the measured one, by 0.35 eV on average."}, "notes": ["If this gap lies between the filled and the empty d levels of Rh, excitations within that shell can absorb light far below it.", "HSE06's band edges were sought on its k-mesh, at points where the ground state's bands lie at or near their edges, and where its own levels pointed to a narrower gap. So a place that symmetry doesn't fix is usually taken from those bands, and is only rough.", "The change that spin–orbit coupling makes to the gap is from HSE06 made self-consistent with it.", "Coordinates of k are in the reciprocal axes of the conventional cell."], "values": {"band_gap_eV": 3.57, "gap_type": "indirect", "valence_top_at": "near k = (0.5, −0.25, 0.25)", "conduction_bottom_at": "Γ", "least_direct_gap_eV": 3.65, "least_direct_gap_at": "Γ", "band_gap_with_spin_orbit_eV": 3.43, "least_direct_gap_with_spin_orbit_eV": 3.54}, "structure": {"cell": {"a": 5.84, "c": 6.281}, "sites": [["Cs", "1a", 0, 0, 0], ["Hg", "1d", "1/3", "2/3", 0.5], ["Rh", "1f", "2/3", "1/3", 0.5], ["F", "6l", 0.3909, 0.0448, 0.674]], "relaxed_in": "r²SCAN", "starting_structure": "a calculated one from the Alexandria database"}, "ground_state": {"method": "r²SCAN", "program": "dft", "energy_above_hull_meV_per_atom": 6, "band_gap_eV": 2.01, "band_gap_with_spin_orbit_eV": 1.89, "magnetic_order": "none"}, "run_times": {"this_property": ["HSE06 single point with band energies, 2 runs (9 atoms, bands at 1 k-point): 9 s (3×3×3 k-mesh) and 12 s (4×4×4 k-mesh) on 16 vCPUs.", "HSE06+SOC single point with band energies (9 atoms, 3×3×3 k-mesh, bands at 1 k-point): 53 s on 16 vCPUs (Intel Xeon).", "Together these used 20 vCPU-minutes."]}}